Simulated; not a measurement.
{"formula": "Hf2ZrAgN", "space_group": "P4/mmm", "property": "relaxed structure and formation energy", "method": {"name": "r²SCAN", "program": "dft", "known_error": "On compounds other than oxides and halides in our tests, it missed measured formation enthalpies by 0.06 eV per atom and volumes by 1.6% on average. Its competing phases and elements may have used any of our builds. Put on one zero, their energies agreed within 0.13 meV per atom in nine of ten, but about one magnetic run in fifty ended in another state."}, "notes": ["A learned potential took the relaxation's first steps, and DFT finished it. No distortion of lower symmetry was looked for, except any that an order of spins or orbitals brings, so the crystal may be unstable against one.", "The values with spin–orbit coupling rest on a further run, with no atom moved. All the others leave it out.", "The hull is built from a list of measured and predicted phases of these elements, in the same method. Most of those were relaxed by a learned potential and then loosely by DFT, which in a few left the potential's cell as it was.", "In our tests the cohesive energies of 22 transition metals missed by 0.4 eV per atom on average, and a compound carries its elements' errors in proportion.", "The states at the Fermi level are averaged over about 0.1 eV.", "The formation energy is relative to hcp Hf, ω-Zr (lower in r²SCAN than its usual form), fcc Ag and N₂ molecules.", "Our list of phases has no other structure of this formula, so none was compared."], "structure": {"cell": {"a": 4.404, "c": 4.468}, "sites": [["Hf", "2e", 0, 0.5, 0.5], ["Zr", "1a", 0, 0, 0], ["Ag", "1c", 0.5, 0.5, 0], ["N", "1b", 0, 0, 0.5]], "relaxed_in": "r²SCAN", "before_relaxation": {"source": "a calculated one from the Alexandria database", "space_group": "P4/mmm", "cell": {"a": 4.422, "c": 4.501}, "sites": [["Hf", "2e", 0, 0.5, 0.5], ["Zr", "1a", 0, 0, 0], ["Ag", "1c", 0.5, 0.5, 0], ["N", "1b", 0, 0, 0.5]]}}, "values": {"formation_energy_eV_per_atom": -0.786, "energy_above_hull_meV_per_atom": 82, "cohesive_energy_eV_per_atom": 6.0, "band_gap_eV": 0.0, "states_at_fermi_level_per_eV_per_atom": 0.43, "unenhanced_sommerfeld_coefficient_mJ_per_K2_per_mol_of_atoms": 1.01, "density_g_per_cm3": 10.93, "volume_Å3_per_atom": 17.33, "magnetic_order": "none", "formation_energy_with_spin_orbit_eV_per_atom": -0.787, "band_gap_with_spin_orbit_eV": 0.0, "states_at_fermi_level_with_spin_orbit_per_eV_per_atom": 0.44, "dimensions_of_bonding": 3, "is_polar": false, "nearest_neighbours_Å": {"Hf–N": 2.2, "Zr–N": 2.23, "Zr–Ag": 3.11}, "neighbours": {"Hf": "2 N at 2.20 Å (180° apart), 4 Hf at 3.11 Å, 4 Zr at 3.14 Å and 4 Ag at 3.14 Å", "Zr": "2 N at 2.23 Å (180° apart), 4 Ag at 3.11 Å and 8 Hf at 3.14 Å", "Ag": "4 Zr at 3.11 Å and 8 Hf at 3.14 Å [cuboctahedron]", "N": "4 Hf at 2.20 Å and 2 Zr at 2.23 Å [NHf₄Zr₂ octahedron]"}, "lowest_mixture_of_other_formulas": [{"formula": "Zr3AgN", "space_group": "Cmcm", "share_of_atoms": 0.333, "formation_energy_eV_per_atom": -0.885, "structure_is_from": "Alexandria"}, {"formula": "HfAg", "space_group": "P4/nmm", "share_of_atoms": 0.267, "formation_energy_eV_per_atom": -0.11, "structure_is_from": "the Materials Project"}, {"formula": "Hf3N2", "space_group": "R-3m", "share_of_atoms": 0.222, "formation_energy_eV_per_atom": -1.608, "structure_is_from": "the Materials Project"}, {"formula": "Hf3N", "space_group": "P6_322", "share_of_atoms": 0.178, "formation_energy_eV_per_atom": -1.051, "structure_is_from": "Alexandria"}], "energy_above_that_mixture_meV_per_atom": 82}, "notes_on_the_results": {"notes": ["No lower state came from starting with parallel spins."]}, "run_times": {"relaxation_and_ground_state": ["The learned potential PET-MAD, first guess at the structure, which DFT may not use (5 atoms): 11 s on 4 vCPUs (AMD EPYC).", "r²SCAN single point, 5 runs (5 atoms): from 7 s (360 k-points, light settings) to 16 s (360 k-points, spin-polarised, light settings) on 4 vCPUs (Intel Xeon), summing to 62 s.", "r²SCAN relaxation (5 atoms, 432 k-points, 4 steps): 22 s on 4 vCPUs (Intel Xeon).", "r²SCAN single point with band energies (5 atoms, 490 k-points, bands at 238 k-points): 27 s on 4 vCPUs (Intel Xeon).", "r²SCAN single point with density of states (5 atoms, 250 k-points, 2,000-point k-mesh for the density of states): 14 s on 4 vCPUs (Intel Xeon).", "r²SCAN+SOC single point with density of states (5 atoms, 250 k-points, 2,000-point k-mesh for the density of states): 17 s on 16 vCPUs (Intel Xeon).", "Together these used 14 vCPU-minutes."]}}